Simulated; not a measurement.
{"formula": "CoPt3O6", "space_group": "Cmmm", "property": "band gap and magnetic moments under pressure", "method": {"name": "r²SCAN+U (U = 2.3 eV on Co), from cells of slightly less and more volume with the shape and atoms relaxed, at 0 K", "program": "dft", "known_error": "In our tests of r²SCAN on nine mostly stiff crystals without moments, the gap's dE/d ln V was on average 1.0 eV from the measured one and its dE/dP 7 meV per GPa, though a soft crystal's error per GPa can be many times that, and those tests say nothing of a magnet's slopes."}, "notes": ["The slopes leave out spin–orbit coupling, which can change them.", "The remaining notes are on the crystal's structure and ground state.", "In our tests on oxides, the gap in r²SCAN with a U missed measured ones by 0.5 eV on average, and was about as often too wide as too narrow.", "r²SCAN+U can choose the wrong magnetic order, or give one to a crystal that really has none."], "values": {"gap_slope_with_pressure_meV_per_GPa": 11.6, "gap_slope_with_log_volume_eV": -2.56, "least_direct_gap_slope_with_log_volume_eV": -2.58, "log_moment_slope_with_log_volume": 0.01, "hydrostatic_bulk_modulus_GPa": 221}, "structure": {"cell": {"a": 7.067, "b": 9.928, "c": 3.187}, "sites": [["Co", "2a", 0, 0, 0], ["Pt", "2b", 0.5, 0, 0], ["Pt", "4f", 0.25, 0.25, 0.5], ["O", "4j", 0, 0.1482, 0.5], ["O", "8p", 0.2133, 0.3725, 0]], "relaxed_in": "r²SCAN+U (U = 2.3 eV on Co)", "starting_structure": "a calculated one from the Materials Project"}, "ground_state": {"method": "r²SCAN+U", "program": "dft", "energy_above_hull_meV_per_atom": 0, "band_gap_eV": 0.52, "band_gap_with_spin_orbit_eV": 0.47, "magnetic_order": "antiferromagnetic"}, "notes_on_the_results": {"notes": ["With 2% less and more volume (steps of 0.02 in ln V), and the shape and atoms relaxed, in the same magnetic order, the pressure changes by +4.62 and −4.22 GPa, which is a bulk modulus of 221 GPa. Each 1% of volume changes a by 0.35%, b by 0.30% and c by 0.35%.", "The r²SCAN+U gap changes by +52 meV when squeezed and by −50 meV when stretched, so dE/d ln V is −2.56 eV and dE/dP is 11.6 meV per GPa.", "The least direct gap changes by +52 meV when squeezed and by −51 meV when stretched, so its dE/d ln V is −2.58 eV and its dE/dP is 11.7 meV per GPa.", "The integral of the spin density's size, which is 0.30 μB per atom, changes by −0.01% when squeezed and by +0.01% when stretched, so d ln m/d ln V is 0.01."]}, "run_times": {"this_property": ["r²SCAN+U relaxation in a fixed cell, 6 runs (20 atoms, 192 k-points, spin-polarised): from 19 s (1 step) to 37 s (4 steps) on 16 vCPUs (AMD EPYC), summing to 2.6 min.", "r²SCAN+U single point with band energies, 3 runs (20 atoms, 192 k-points, spin-polarised): from 14 s (bands at 48 k-points) to 24 s (bands at 37 k-points) on 16 vCPUs (AMD EPYC), summing to 59 s.", "Together these used 58 vCPU-minutes."]}}